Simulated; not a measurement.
{"material": "amorphous SiO₂/largely crystalline HfO₂ with an oxide layer of Tl, at 3.6×10¹⁴ cations/cm²", "family": "thinner and thicker dipole layers between amorphous silica and largely crystalline hafnia", "design": {"dopant": "Tl", "codopant": null, "share": 50, "cations": 4}, "added_cations_1e14_per_cm2": {"Tl": 3.63}, "method": "Learned potentials made this structure. NEP89 quenched the two films, and PET-MAD relaxed them, and then, with every mass set to 25 u, melted the middle of the stack at 5000 K, held it at 3200 K for 4.5 ps, cooled it to 1400 K in 9 ps and then to 100 K, and relaxed it. r²SCAN at 500 eV (PAW, Γ point, dipole correction) then relaxed it for up to 12 steps, towards 0.12 eV/Å. Atoms tagged 0 stayed where the potentials put them, and those tagged 2 moved as one body. The undoped stacks' and crystalline oxides' values were calculated beforehand in the DFT code, with the same PAW files. A threshold shift is the vacuum step of a blank, which is the same stack with a layer of HfO₂, less this stack's. The blank's layer has as many cations as this one. What HSE06 adds to the blank is taken from a blank with eight. No cell was tested for whether bonds still join the silica to the hafnia.", "check_against_measurements": "At this dose the method failed its check. With La, Al and Y, mean shifts from the blank were 0.165 V off, where predicting no shift gives 0.166, though the three came out in the measured order. From the stack with no layer, which wasn't the check's zero, they were 0.05 V off. The measured values were interpolated or scaled from other doses, and the other elements and quantities are unchecked at this one. No measured shift was compared for Tl.", "limits": "There is no silicon channel, gate metal or fixed charge, and the layer was put at the interface by hand. The potentials have no explicit long-range electrostatics. PET-MAD's energies favour large dipoles more than r²SCAN's do, so it probably exaggerates differences between layers. The slab's free faces can set its gap. The melt's height is fixed by an assumed volume for each oxide, which the added thickness mostly repeats.", "note": "This is one small glass. Its step scatters from glass to glass by 0.6 to 1.2 V, depending on the layer, so only the mean of many is a prediction. A state's shares are as the DFT code divides it among the atoms, and another division would give other shares.", "zero_of_the_shifts": "The blank only adds HfO₂ to HfO₂, which should shift nothing, yet its vacuum step lies 0.21 ± 0.05 V from that of the stack with no layer, for an unknown cause. So the zero of these shifts is unsure by about that much, and those from the blank were mostly more negative than the measured ones.", "threshold_shift_of_all_cells_V": {"mean": -0.675, "standard_error": 0.078, "cells": 127, "mean_from_the_stack_with_no_layer": -0.463}, "r2SCAN": {"vacuum_step_hafnia_less_silica_eV": -1.211, "slab_gap_eV": 3.381, "highest_filled_state_shares": {"Si": 0.01, "O": 0.67, "Hf": 0.03, "Tl": 0.3}, "lowest_empty_state_shares": {"Si": 0.01, "O": 0.35, "Hf": 0.09, "Tl": 0.56}, "threshold_shift_V": -0.533, "largest_force_left_eV_per_angstrom": 0.09, "dopants": {"Tl": {"effective_coordination_number": 3.62, "oxygen_bond_angstrom": 2.633, "share_of_its_oxygens_on_Si": 0.43, "share_of_its_oxygens_on_Hf": 0.64}}, "Si_O_Si_bridges": 48, "oxygens_on_one_Si": 1, "O_O_bonds": 0}, "structure_from_the_learned_potentials": {"cell_angstrom": [10.5, 10.5, 28.0], "elements": "Si O O O O O O Si O Si O O Si O Si Si O O O O O O O Si O Si Si Si O Si O O Si O Si O O O Si Si O O O O O O Si Si O O O O O O Si Si O O O O O Si Si O O O O Si O Si O Si O Hf Hf O Hf Hf Hf O O Hf Hf O O Hf Hf O Hf O O O O O O O Hf O Hf Hf O O O Hf O O O O O O Hf O O Hf O O O Hf O O O Hf O O O Hf O Hf O O O O O O O Hf Hf O Hf Hf O O O O Tl Tl Tl O O Tl", "tags": "000101010101000101100110101010011100000101101001111000110010110010111110122221212221221211212122211112212211221111111222222112211121212112212111111111", "positions_angstrom": [[4.192, 7.309, 6.327], [10.113, 2.678, 7.003], [5.676, 0.878, 5.205], [5.782, 4.296, 11.46], [7.445, 2.252, 6.711], [3.752, 4.06, 12.542], [2.158, 2.069, 6.482], [6.7, 8.161, 11.583], [2.629, 6.923, 6.1], [1.26, 2.353, 12.547], [1.363, 6.406, 8.428], [10.498, 5.083, 10.531], [7.486, 5.762, 8.662], [6.693, 7.176, 8.548], [5.198, 10.013, 6.024], [8.277, 0.35, 9.823], [8.448, 8.192, 6.461], [7.773, 5.366, 10.154], [8.33, 8.147, 11.217], [10.499, 6.681, 6.06], [5.989, 3.708, 5.337], [3.829, 3.294, 10.069], [2.541, 5.548, 10.806], [3.377, 1.341, 7.277], [10.105, 9.162, 12.71], [1.363, 6.176, 6.8], [9.568, 0.227, 12.448], [5.959, 2.256, 6.088], [6.302, 9.401, 12.593], [1.162, 3.162, 7.163], [6.44, 9.789, 7.046], [8.392, 4.516, 12.36], [1.217, 6.115, 10.042], [9.528, 0.276, 10.846], [8.837, 1.728, 7.308], [5.156, 6.067, 5.968], [8.263, 9.516, 8.864], [6.666, 4.734, 7.708], [5.213, 7.354, 9.165], [9.969, 4.903, 12.055], [4.788, 8.552, 5.421], [5.356, 1.546, 12.848], [4.781, 5.949, 9.911], [4.737, 2.256, 7.188], [6.923, 0.623, 10.721], [1.644, 3.34, 8.719], [6.424, 5.077, 6.114], [6.572, 0.529, 12.332], [8.092, 0.656, 13.044], [0.461, 3.796, 12.774], [1.63, 2.074, 11.002], [8.926, 6.031, 7.978], [8.643, 1.626, 8.916], [3.774, 10.405, 6.694], [4.149, 2.707, 13.417], [7.08, 5.179, 11.585], [4.245, 7.67, 7.925], [7.83, 5.786, 5.613], [5.587, 8.378, 10.4], [1.404, 4.589, 6.477], [9.993, 6.478, 12.67], [9.88, 7.845, 11.707], [8.938, 6.659, 6.468], [8.978, 0.225, 6.696], [0.208, 1.196, 13.052], [2.813, 1.052, 8.775], [0.56, 7.577, 10.625], [2.528, 2.416, 9.696], [2.61, 2.029, 13.419], [4.124, 4.692, 10.923], [6.618, 6.649, 12.238], [8.029, 9.513, 7.253], [9.478, 9.57, 17.181], [9.561, 1.498, 22.368], [4.313, 9.331, 21.267], [0.814, 7.892, 22.792], [6.062, 1.496, 22.369], [0.796, 3.053, 17.529], [9.561, 6.747, 22.367], [4.293, 9.608, 19.153], [2.563, 8.215, 20.975], [7.811, 9.334, 21.27], [2.563, 6.744, 22.364], [4.321, 4.291, 18.945], [0.809, 5.452, 22.734], [0.812, 4.081, 21.266], [9.559, 5.725, 18.641], [7.807, 5.454, 22.74], [2.543, 0.486, 18.613], [0.812, 9.6, 19.06], [7.813, 2.646, 22.794], [9.442, 7.115, 17.154], [6.062, 2.967, 20.979], [2.627, 9.579, 17.14], [7.813, 7.895, 22.795], [4.312, 7.892, 22.793], [7.811, 4.084, 21.268], [2.472, 4.361, 17.05], [7.757, 8.306, 17.605], [6.052, 0.519, 18.629], [7.796, 9.59, 19.149], [2.562, 2.964, 20.973], [4.31, 2.643, 22.793], [4.334, 8.304, 17.611], [7.807, 0.205, 22.743], [9.55, 0.245, 20.783], [4.479, 3.065, 14.968], [0.763, 8.168, 15.333], [0.815, 2.643, 22.792], [2.558, 0.24, 20.782], [2.602, 5.685, 18.6], [7.756, 6.829, 18.974], [4.332, 6.85, 19.005], [4.307, 2.997, 17.153], [2.465, 1.87, 17.009], [6.145, 4.382, 17.032], [7.83, 1.6, 18.943], [0.813, 9.331, 21.266], [9.561, 8.219, 20.979], [6.057, 0.244, 20.783], [0.809, 0.202, 22.736], [4.312, 4.082, 21.266], [2.559, 5.49, 20.781], [9.571, 1.885, 17.095], [6.038, 9.575, 17.205], [6.062, 6.744, 22.368], [6.056, 5.493, 20.781], [6.037, 5.666, 18.631], [0.812, 1.619, 18.943], [2.745, 7.08, 17.036], [4.313, 0.201, 22.738], [6.152, 1.898, 17.068], [6.063, 8.217, 20.979], [4.292, 1.601, 18.708], [9.55, 5.494, 20.782], [7.841, 3.032, 17.524], [9.578, 0.457, 18.642], [9.562, 2.968, 20.979], [2.562, 1.495, 22.366], [0.784, 8.3, 17.333], [4.312, 5.45, 22.737], [9.573, 4.347, 17.155], [7.787, 4.308, 19.105], [0.827, 4.315, 19.122], [2.391, 9.824, 14.512], [5.541, 5.558, 14.853], [1.952, 6.007, 14.751], [6.02, 7.108, 17.086], [0.849, 6.799, 18.752], [8.967, 8.032, 14.779]]}, "structure_after_r2SCAN": {"cell_angstrom": [10.5, 10.5, 28.0], "elements": "Si O O O O O O Si O Si O O Si O Si Si O O O O O O O Si O Si Si Si O Si O O Si O Si O O O Si Si O O O O O O Si Si O O O O O O Si Si O O O O O Si Si O O O O Si O Si O Si O Hf Hf O Hf Hf Hf O O Hf Hf O O Hf Hf O Hf O O O O O O O Hf O Hf Hf O O O Hf O O O O O O Hf O O Hf O O O Hf O O O Hf O O O Hf O Hf O O O O O O O Hf Hf O Hf Hf O O O O Tl Tl Tl O O Tl", "tags": "000101010101000101100110101010011100000101101001111000110010110010111110122221212221221211212122211112212211221111111222222112211121212112212111111111", "positions_angstrom": [[4.192, 7.309, 6.327], [10.113, 2.678, 7.003], [5.676, 0.878, 5.205], [5.804, 4.25, 11.37], [7.445, 2.252, 6.711], [3.818, 3.991, 12.532], [2.158, 2.069, 6.482], [6.715, 8.114, 11.567], [2.629, 6.923, 6.1], [1.254, 2.288, 12.524], [1.363, 6.406, 8.428], [10.523, 5.026, 10.496], [7.486, 5.762, 8.662], [6.693, 7.176, 8.548], [5.198, 10.013, 6.024], [8.292, 0.343, 9.819], [8.448, 8.192, 6.461], [7.801, 5.367, 10.144], [8.338, 8.109, 11.183], [10.499, 6.681, 6.06], [5.989, 3.708, 5.337], [3.828, 3.272, 10.043], [2.555, 5.516, 10.813], [3.377, 1.341, 7.277], [10.105, 9.104, 12.695], [1.363, 6.176, 6.8], [9.57, 0.169, 12.444], [5.959, 2.256, 6.088], [6.329, 9.345, 12.584], [1.162, 3.162, 7.163], [6.44, 9.789, 7.046], [8.396, 4.438, 12.312], [1.234, 6.079, 10.038], [9.539, 0.247, 10.842], [8.837, 1.728, 7.308], [5.156, 6.067, 5.968], [8.263, 9.516, 8.864], [6.666, 4.734, 7.708], [5.213, 7.354, 9.165], [9.97, 4.841, 12.01], [4.788, 8.552, 5.421], [5.358, 1.466, 12.78], [4.773, 5.945, 9.9], [4.737, 2.256, 7.188], [6.939, 0.585, 10.71], [1.644, 3.34, 8.719], [6.424, 5.077, 6.114], [6.588, 0.463, 12.312], [8.098, 0.614, 13.031], [0.455, 3.734, 12.745], [1.619, 2.034, 10.978], [8.926, 6.031, 7.978], [8.643, 1.626, 8.916], [3.774, 10.405, 6.694], [4.164, 2.598, 13.367], [7.088, 5.141, 11.558], [4.245, 7.67, 7.925], [7.83, 5.786, 5.613], [5.587, 8.365, 10.402], [1.404, 4.589, 6.477], [9.979, 6.41, 12.613], [9.88, 7.796, 11.681], [8.938, 6.659, 6.468], [8.978, 0.225, 6.696], [0.206, 1.143, 13.047], [2.813, 1.052, 8.775], [0.579, 7.536, 10.62], [2.522, 2.404, 9.689], [2.608, 1.98, 13.38], [4.149, 4.656, 10.898], [6.619, 6.604, 12.207], [8.029, 9.513, 7.253], [9.568, 9.015, 17.086], [9.659, 0.918, 22.248], [4.411, 8.751, 21.148], [0.912, 7.312, 22.672], [6.16, 0.916, 22.249], [0.892, 2.488, 17.408], [9.659, 6.167, 22.247], [4.395, 9.043, 19.035], [2.661, 7.634, 20.855], [7.909, 8.754, 21.151], [2.66, 6.164, 22.244], [4.42, 3.733, 18.824], [0.907, 4.871, 22.614], [0.91, 3.5, 21.146], [9.654, 5.152, 18.516], [7.905, 4.874, 22.621], [2.652, -0.068, 18.5], [0.918, 9.035, 18.935], [7.911, 2.066, 22.675], [9.541, 6.553, 17.028], [6.16, 2.386, 20.859], [2.747, 9.039, 17.023], [7.911, 7.315, 22.675], [4.409, 7.312, 22.673], [7.909, 3.504, 21.149], [2.545, 3.815, 16.956], [7.86, 7.743, 17.505], [6.141, -0.042, 18.508], [7.891, 9.027, 19.038], [2.66, 2.384, 20.854], [4.408, 2.063, 22.673], [4.431, 7.743, 17.5], [7.905, -0.376, 22.623], [9.648, -0.335, 20.664], [4.531, 2.84, 14.926], [0.855, 7.759, 15.226], [0.912, 2.062, 22.672], [2.656, -0.34, 20.662], [2.679, 5.13, 18.496], [7.854, 6.266, 18.865], [4.43, 6.29, 18.885], [4.393, 2.476, 17.069], [2.578, 1.314, 16.884], [6.294, 3.821, 16.958], [7.919, 1.031, 18.828], [0.911, 8.75, 21.147], [9.659, 7.638, 20.86], [6.155, -0.337, 20.663], [0.907, -0.379, 22.616], [4.41, 3.501, 21.146], [2.657, 4.91, 20.662], [9.672, 1.306, 16.985], [6.138, 9.01, 17.099], [6.16, 6.164, 22.248], [6.154, 4.913, 20.661], [6.143, 5.111, 18.533], [0.918, 1.058, 18.821], [2.807, 6.544, 16.953], [4.41, -0.379, 22.619], [6.23, 1.344, 16.947], [6.161, 7.637, 20.86], [4.388, 1.046, 18.606], [9.648, 4.914, 20.662], [7.945, 2.454, 17.418], [9.679, -0.104, 18.534], [9.66, 2.388, 20.86], [2.66, 0.915, 22.246], [0.903, 7.741, 17.231], [4.41, 4.87, 22.618], [9.664, 3.775, 17.032], [7.901, 3.737, 18.996], [0.91, 3.745, 19.003], [2.372, 9.547, 14.458], [6.15, 4.984, 14.823], [2.178, 5.538, 14.632], [6.12, 6.537, 16.964], [0.93, 6.232, 18.65], [9.079, 7.72, 14.735]]}, "run_times": ["melt and quench of 2 cells with the learned potential PET-MAD, 64 runs (150 atoms): 1,851 to 4,333 s each on 4 vCPUs (AMD EPYC, Intel Xeon).", "r²SCAN relaxation, 127 runs (150 atoms): 107 to 1,980 s each on 16 vCPUs (AMD EPYC, Intel Xeon).", "HSE06 single point, 4 runs (150 atoms): 478 to 861 s each on 16 vCPUs (AMD EPYC, Intel Xeon)."]}